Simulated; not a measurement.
{"formula": "Mo3Ga", "space_group": "Pm-3n", "property": "vacancy", "of": {"defect": "Ga vacancy", "charge": 0}, "method": {"name": "r²SCAN supercell, relaxed in a fixed cell", "program": "dft", "known_error": "In 25 pure metals the vacancy's energy was 0.3 eV from the measured one on average and up to 1.1 eV off; no alloy or metallic compound was checked, and of magnetic compounds only two oxides, whose O vacancies were 0.3 and 0.9 eV too high."}, "notes": ["It is in a supercell of 64 atoms that repeats every 9.9 Å.", "In the compound the chemical potential of Ga is at most its element's, and wherever it is lower, the vacancy costs less by as much."], "caution": "Some of these results are doubtful; see the notes after them.", "values": {"formation_energy_with_its_atom_put_in_its_element_eV": 3.61, "the_same_with_no_atom_moved_eV": 3.8, "element_as": "α-Ga (space group Cmce)", "change_of_net_moment_muB": 0.0}, "structure": {"cell": {"a": 4.939}, "sites": [["Mo", "6c", 0.25, 0, 0.5], ["Ga", "2a", 0, 0, 0]], "relaxed_in": "r²SCAN", "starting_structure": "a measured one from the Crystallography Open Database"}, "ground_state": {"method": "r²SCAN", "program": "dft", "energy_above_hull_meV_per_atom": 0, "magnetic_order": "none"}, "notes_on_the_results": {"notes": ["The energy with no atom moved is rough, since it adds the gain by relaxing as found on the relaxation's coarser k-points.", "Relaxing moves the nearest atoms: 12 Mo by 0.05 Å inwards.", "The final run's finer k-points raised the vacancy's energy by 0.09 eV, which is included. A learned potential (PET-OMat) gave DFT its first guess, and found no other low minimum by pushing the atoms around this vacancy."]}, "run_times": {"this_property": ["The learned potential PET-OMat, relaxations of a supercell with a vacancy (63 atoms, 1 defect position): 25 s on 16 vCPUs (AMD EPYC).", "r²SCAN relaxation in a fixed cell, 2 runs (3×3×3 k-mesh): 13 s (64 atoms, 3 steps) and 17 s (63 atoms, 4 steps) on 16 vCPUs (AMD EPYC).", "r²SCAN single point, 4 runs (63 atoms): from 12 s (3×3×3 k-mesh) to 45 s (256 k-points) on 16 vCPUs (AMD EPYC), summing to 1.7 min.", "r²SCAN single point, 2 runs (8 atoms): 6 s (6×6×6 k-mesh) and 15 s (2,048 k-points) on 4 vCPUs (AMD EPYC).", "Together these used 43 vCPU-minutes.", "Its runs, timed or not, include those on the perfect crystal, but not any shared ones behind its element's energy."]}}